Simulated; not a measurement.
{"formula": "YMgNi2", "space_group": "Amm2", "property": "optical response and colour of a metal", "method": {"name": "r²SCAN", "program": "dft", "known_error": "In our tests on 21 metals, its reflectance near 633 nm missed the measured one by 4 percentage points in the median, but by 19 to 28 in copper, TiN and AuAl₂, and in an earlier test by 38 in VN."}, "notes": ["The spectrum is that of independent particles, without local fields or spin–orbit coupling. The free electrons' damping isn't calculated, but taken as 0.1 eV. The transitions between bands are smeared by 0.1 eV, and their lifetimes, which would smooth peaks and dips, are left out.", "A reflectance is a flat surface's at normal incidence, and the colour is that of its mirror reflection in daylight. They and ε are means over polarisations. The film is free-standing and has that mean ε, and the sunlight is AM1.5G. The sphere is far smaller than the wavelength, and a value for a range is a mean over photon energy. The dip is the lowest clear local minimum from 390 to 750 nm, and its place is only rough.", "The lowest plasmon is taken as the first energy at which ε₁ rises through zero with an ε₂ under 2, or under 5 if that zero is sharp. The strongest peak of energy loss can lie far higher. Over 8 eV ε₁ often grazes zero, so the plasmon can be many eV wide, and another zero could have counted. Its energy hasn't been tested against measurement."], "values": {"unscreened_plasma_energy_of_free_electrons_eV": 3.54, "least_unscreened_plasma_energy_over_polarisations_eV": 2.51, "polarisation_of_plasmon_and_onset": "along a", "lowest_plasmon_eV": 12.29, "interband_onset_eV": null, "reflectance_percent": {"450 nm": 51, "550 nm": 55, "633 nm": 58, "650 nm": 59}, "permittivity_at_633_nm": {"ε1": -4.6, "ε2": 19}, "dip_in_reflectance": {"wavelength_nm": 460, "reflectance_percent": 51}, "interband_ε2": {"0.5 eV": 53, "0.75 eV": 56, "1 eV": 48, "1.25 eV": 28, "1.5 eV": 23, "2 eV": 18, "3 eV": 14, "5 eV": 3.8}, "plasmonic_quality_−ε1/ε2_at_633_nm": 0.25, "colour_CIELAB": {"L*": 79, "a*": 1, "b*": 4, "C*": 4}, "sunlight_absorbed_by_an_opaque_piece_percent": 40, "daylight_through_a_10_nm_film_percent": 26, "width_of_hyperbolic_range_eV": 0.0, "absorption_of_a_small_sphere_in_water_um2_per_um3": {"400 to 700 nm": 17, "700 to 1350 nm": 5.1}, "mean_interband_ε2_from_800_to_2500_nm": 42}, "structure": {"cell": {"a": 3.828, "b": 3.806, "c": 9.768}, "sites": [["Y", "2a", 0, 0, 0], ["Mg", "2b", 0.5, 0, 0.2898], ["Ni", "2a", 0, 0, 0.7177], ["Ni", "2b", 0.5, 0, 0.5849]], "relaxed_in": "r²SCAN", "starting_structure": "a calculated one from the Alexandria database"}, "ground_state": {"method": "r²SCAN", "program": "dft", "energy_above_hull_meV_per_atom": 76, "magnetic_order": "none"}, "notes_on_the_results": {"notes": ["The free electrons' plasma energy is 3.54 eV (4.0 along a, 3.9 along b and 2.5 along c). The plasmon is given for light polarised along a, where the crystal conducts best. With the transitions between bands, the lowest plasmon lies at 12.29 eV, where that polarisation's ε₁ rises through zero and ε₂, with the free electrons' part, is 0.84.", "For light polarised along a, the ε₂ of the transitions between bands is already over 1 at 0.3 eV, the lowest energy that is looked at, so no onset is given. A clear window, in which it stays under 1 just above the plasmon, is looked for only where the plasmon lies under 5 eV.", "At 633 nm, depending on the polarisation, it reflects 61% along a, 60% along b and 55% along c, a contrast of 6 points.", "The absorption of a small sphere of it in water has no strong, clear peak between 0.5 and 5 eV, but rises to 140 μm² per μm³ by 5 eV. The sphere's plasmon needs ε₁ near −3.5 and a small ε₂.", "From 0.3 eV, the lowest energy that is looked at, to 0.96 eV, ε₁ is negative for one polarisation and positive for another, and that is the widest of several such stretches. But to count as hyperbolic it has to be larger in size than ε₂ in both, and no such range is 0.05 eV wide. Within that stretch it comes nearest at 0.43 eV, where ε is −27 + 112i along a, −43 + 58i along b and 26 + 35i along c."]}, "run_times": {"this_property": ["r²SCAN single point with independent-particle optics (4 atoms, 864 k-points, 432-point k-mesh for the optics, 66 bands, k·p interpolation between the k-points): 57 s on 4 vCPUs (AMD EPYC)."]}}